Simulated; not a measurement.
{"formula": "C18H12MnNO7", "space_group": "P-1", "property": "relaxed structure and formation energy", "method": {"name": "r²SCAN+rVV10", "program": "dft", "known_error": "On molecular and organic crystals with hydrogen in our tests, none with a Hubbard U, it put 14 formation energies 0.1 eV per atom below their measured enthalpies, and made volumes 5% too small, on average. Its competing phases and elements may have used any of our builds. Put on one zero, their energies agreed within 0.13 meV per atom in nine of ten, but about one magnetic run in fifty ended in another state."}, "notes": ["The hull is built from a list of measured and predicted phases of these elements, in the same method. Most of those were relaxed by a learned potential and then loosely by DFT, which in a few left the potential's cell as it was.", "In our tests the cohesive energies of 22 transition metals missed by 0.4 eV per atom on average, and a compound carries its elements' errors in proportion.", "The formation energy leaves out zero-point energy, which matters with so much hydrogen.", "The cohesive energy is relative to free atoms, and not to free molecules.", "An organic compound can lie far above the hull and still keep, since its bonds change only over high barriers.", "The groups are judged by their atoms' distances, and leave out bonds to metals.", "A label such as H1 counts that element's sites, in the structure's order.", "The formation energy is relative to N₂ molecules, H₂ molecules, antiferromagnetic δ-Mn (lower in r²SCAN+rVV10 than its usual form), graphite and O₂ molecules.", "Our list of phases has no other structure of this formula, so none was compared.", "In a crystal of molecules, the gap in r²SCAN+rVV10 was typically 35 to 45% narrower than by G₀W₀ in our tests."], "values": {"formation_energy_eV_per_atom": -0.311, "energy_above_hull_meV_per_atom": 301, "cohesive_energy_eV_per_atom": 5.31, "band_gap_eV": 2.88, "gap_is_direct": true, "least_direct_gap_eV": 2.88, "density_g_per_cm3": 1.63, "volume_Å3_per_atom": 10.69, "magnetic_order": "none", "covalent_groups_of_non_metals_per_formula_unit": {"C14H12NO3": 1, "CO": 4}, "dimensions_of_bonding": 0, "is_polar": false, "nearest_neighbours_Å": {"H–C": 1.08, "C–O": 1.14, "N–C": 1.34, "C–C": 1.38, "Mn–C": 1.79}, "neighbours": {"N": "2 C at 1.34 and 1.36 Å (119° apart) and 1 Mn at 2.07 Å", "H1, H2, H3, H4, H5, H6, H7, H8, H9, H10, H11 and H12": "1 C at 1.08 to 1.10 Å", "Mn": "5 C at 1.79 to 2.05 Å and 1 N at 2.07 Å [MnC₅N octahedron, uneven bonds, angles 80 to 97°]", "C1": "1 O at 1.36 Å and 2 C at 1.40 Å", "C2, C6, C10, C15, C16 and C18": "1 H at 1.08 Å and 2 C at 1.38 to 1.40 Å (C–C–C 119 to 121°)", "C3": "2 C at 1.39 and 1.41 Å (118° apart) and 1 Mn at 2.05 Å", "C4, C5, C8 and C13": "1 O at 1.14 to 1.15 Å and 1 Mn at 1.79 to 1.83 Å (O–C–Mn 176 to 179°)", "C7": "2 H at 1.09 and 1.10 Å (109° apart), 1 O at 1.42 Å and 1 C at 1.51 Å (O–C–C 107°)", "C9": "3 C (1 at 1.40, 1 at 1.41 and 1 at 1.45 Å)", "C11": "1 N at 1.36 Å and 2 C at 1.40 and 1.45 Å", "C12": "2 O at 1.21 and 1.33 Å (125° apart) and 1 C at 1.51 Å", "C14": "1 H at 1.08 Å, 1 N at 1.34 Å and 1 C at 1.38 Å (N–C–C 123°)", "C17": "3 H (1 at 1.08 and 2 at 1.09 Å) and 1 O at 1.45 Å", "O1, O3, O4, O6 and O7": "1 C at 1.14 to 1.21 Å", "O2 and O5": "2 C at 1.33 to 1.45 Å (115 to 118° apart)"}, "lowest_mixture_of_other_formulas": [{"formula": "C", "share_of_atoms": 0.449}, {"formula": "H2O", "space_group": "R-3", "share_of_atoms": 0.231, "formation_energy_eV_per_atom": -1.067, "structure_is_from": "the Materials Project"}, {"formula": "(NH4)2CO3·H2O", "space_group": "Pnma", "share_of_atoms": 0.218, "formation_energy_eV_per_atom": -0.855, "structure_is_from": "OQMD"}, {"formula": "MnO(OH)", "space_group": "P2_1/c", "share_of_atoms": 0.103, "formation_energy_eV_per_atom": -1.754, "structure_is_from": "the Materials Project"}], "energy_above_that_mixture_meV_per_atom": 301}, "structure": {"cell": {"a": 6.854, "b": 11.171, "c": 11.816, "alpha": 67.86, "beta": 84.17, "gamma": 87.78}, "sites": [["N", "2i", 0.2363, 0.1718, 0.0445], ["H", "2i", -0.0166, 0.3821, 0.6181], ["H", "2i", 0.0946, 0.6132, 0.1807], ["H", "2i", 0.0953, 0.776, 0.6112], ["H", "2i", 0.1801, 0.3638, 0.7102], ["H", "2i", 0.252, 0.5473, 0.0189], ["H", "2i", 0.2914, 0.017, 0.991], ["H", "2i", 0.3999, 0.4761, 0.8925], ["H", "2i", 0.3876, 0.3153, 0.3558], ["H", "2i", 0.4115, 0.6637, 0.5676], ["H", "2i", 0.4459, 0.6232, 0.2492], ["H", "2i", 0.4838, 0.1788, 0.4728], ["H", "2i", 0.4958, 0.1406, 0.8005], ["Mn", "2i", 0.0681, 0.0724, 0.2065], ["C", "2i", 0.0099, 0.5795, 0.7057], ["C", "2i", 0.0176, 0.7086, 0.694], ["C", "2i", 0.0716, 0.2523, 0.215], ["C", "2i", 0.0727, 0.9234, 0.1808], ["C", "2i", 0.0745, 0.9955, 0.6487], ["C", "2i", 0.0876, 0.5133, 0.1906], ["C", "2i", 0.1238, 0.4227, 0.6231], ["C", "2i", 0.1548, 0.8619, 0.8674], ["C", "2i", 0.1722, 0.3457, 0.1107], ["C", "2i", 0.1779, 0.4746, 0.0996], ["C", "2i", 0.2649, 0.2994, 0.0191], ["C", "2i", 0.2664, 0.4191, 0.5185], ["C", "2i", 0.2942, 0.0458, 0.2832], ["C", "2i", 0.3191, 0.1188, 0.9666], ["C", "2i", 0.379, 0.3743, 0.9125], ["C", "2i", 0.4342, 0.188, 0.8607], ["C", "2i", 0.4553, 0.2818, 0.4421], ["C", "2i", 0.4657, 0.3188, 0.8334], ["O", "2i", 0.0741, 0.828, 0.164], ["O", "2i", 0.1026, 0.5536, 0.6103], ["O", "2i", 0.1658, 0.0354, 0.5552], ["O", "2i", 0.2954, 0.8156, 0.91], ["O", "2i", 0.3196, 0.2979, 0.5374], ["O", "2i", 0.3222, 0.5126, 0.4297], ["O", "2i", 0.4359, 0.0337, 0.3299]], "relaxed_in": "r²SCAN+rVV10", "before_relaxation": {"source": "a measured one from the Crystallography Open Database", "space_group": "P-1", "cell": {"a": 7, "b": 11.246, "c": 12.136, "alpha": 67.18, "beta": 83.04, "gamma": 86.38}, "sites": [["N", "2i", 0.2338, 0.1791, 0.0471], ["H", "2i", 0.0113, 0.3885, 0.6187], ["H", "2i", 0.0822, 0.5995, 0.1899], ["H", "2i", 0.0843, 0.7676, 0.6235], ["H", "2i", 0.1867, 0.3737, 0.6932], ["H", "2i", 0.234, 0.5388, 0.0382], ["H", "2i", 0.298, 0.0424, 0.9839], ["H", "2i", 0.3909, 0.4684, 0.9035], ["H", "2i", 0.392, 0.3183, 0.3602], ["H", "2i", 0.4317, 0.6693, 0.577], ["H", "2i", 0.4626, 0.6215, 0.2288], ["H", "2i", 0.4821, 0.1948, 0.4539], ["H", "2i", 0.487, 0.1615, 0.8121], ["Mn", "2i", 0.0686, 0.0777, 0.2059], ["C", "2i", 0.0153, 0.5789, 0.7019], ["C", "2i", 0.0205, 0.7068, 0.6919], ["C", "2i", 0.068, 0.2549, 0.2177], ["C", "2i", 0.074, 0.9272, 0.1813], ["C", "2i", 0.075, 0.9914, 0.65], ["C", "2i", 0.0795, 0.5143, 0.1968], ["C", "2i", 0.1337, 0.4245, 0.6184], ["C", "2i", 0.1542, 0.8587, 0.8672], ["C", "2i", 0.1665, 0.3497, 0.1157], ["C", "2i", 0.17, 0.4774, 0.1062], ["C", "2i", 0.2611, 0.3056, 0.0236], ["C", "2i", 0.2709, 0.423, 0.5125], ["C", "2i", 0.2928, 0.0423, 0.2828], ["C", "2i", 0.3178, 0.1288, 0.9678], ["C", "2i", 0.374, 0.3817, 0.9194], ["C", "2i", 0.4314, 0.1996, 0.8643], ["C", "2i", 0.4521, 0.2848, 0.4335], ["C", "2i", 0.4607, 0.3286, 0.8399], ["O", "2i", 0.0735, 0.8317, 0.1675], ["O", "2i", 0.1084, 0.5555, 0.6058], ["O", "2i", 0.1661, 0.0313, 0.5589], ["O", "2i", 0.2929, 0.8168, 0.9087], ["O", "2i", 0.3216, 0.301, 0.5295], ["O", "2i", 0.3243, 0.5159, 0.4258], ["O", "2i", 0.4289, 0.0236, 0.3294]]}}, "measured": ["Measured at 110 K: a = 7.000 Å, b = 11.246 Å, c = 12.136 Å, α = 67.18°, β = 83.04° and γ = 86.38° (Ward et al., Dalton transactions, 2012; COD 7020103). The relaxed volume is 4.6% smaller. In the measured cell, the relaxed fractional coordinates put every atom but H within 0.16 Å of its measured place, and every H within 0.32 Å. A measured place of H is often rough, above all where it was found with X-rays, which hardly see H and put it too near the atom that it is bonded to."], "notes_on_the_results": {"notes": ["DFT reaches this structure both by itself and after a learned potential has taken the relaxation's first steps. No distortion of lower symmetry was looked for, except any that an order of spins or orbitals brings, so the crystal may be unstable against one.", "The strongest bonds, judged by their lengths, form separate MnC₁₈O₇NH₁₂ groups, and the shortest contact between those is H–O at 2.13 Å. Between atoms other than H it is O–O at 3.00 Å.", "No moments survive from a start with parallel spins.", "The band gap is direct, at the zone-boundary point k = (0.5, 0.5, 0.5). Here k is in the reciprocal axes of the conventional cell."]}, "run_times": {"relaxation_and_ground_state": ["The learned potential PET-OMat, first guess at the structure, which DFT may not use (78 atoms): 31 s on 4 vCPUs (AMD EPYC).", "r²SCAN+rVV10 single point, 2 runs (78 atoms, 12 k-points, spin-polarised): 28 to 34 s each on 16 vCPUs (Intel Xeon).", "r²SCAN+rVV10 relaxation, 4 runs (78 atoms): from 19 s (12 k-points, 2 steps) to 53 s (12 k-points, 15 steps) on 16 vCPUs (Intel Xeon), summing to 2.5 min.", "r²SCAN+rVV10 single point with band energies, 3 runs (78 atoms, 12 k-points): from 15 s (bands at 15 k-points) to 88 s (bands at 82 k-points) on 16 vCPUs (Intel Xeon), summing to 2.1 min.", "Together these used 93 vCPU-minutes."]}}